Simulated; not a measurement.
{"formula": "C11H11NOS2", "space_group": "P-1", "property": "effective masses", "method": {"name": "r²SCAN+rVV10 without spin–orbit coupling or phonons, as the bare bands' conductivity masses, averaged over each edge's carriers at 300 K", "program": "The DFT code and BoltzTraP2 26.3.1"}, "notes": ["A carrier's mass is the harmonic mean over directions.", "The distance to the next band is the least at one k-point, among the states within 0.1 eV of the edge.", "A density-of-states mass gives the effective density of states at 300 K, and can lie under the conductivity mass where a band isn't parabolic.", "Values are capped at 50 mₑ. A heavier mass is only rough, and the interpolation's noise can make it far too light.", "Coordinates of k are in the reciprocal axes of the conventional cell.", "The remaining notes are on the crystal's structure and ground state.", "In a crystal of molecules, the gap in r²SCAN+rVV10 was typically 35 to 45% narrower than by G₀W₀ in our tests."], "structure": {"cell": {"a": 6.18, "b": 8.061, "c": 11.102, "alpha": 78.62, "beta": 79.63, "gamma": 76.27}, "sites": [["C", "2i", 0.0003, 0.4729, 0.3248], ["C", "2i", 0.0274, 0.3676, 0.77], ["C", "2i", 0.1495, 0.7385, 0.8576], ["C", "2i", 0.161, 0.6971, 0.5042], ["C", "2i", 0.1856, 0.3429, 0.3431], ["C", "2i", 0.2182, 0.0918, 0.0976], ["C", "2i", 0.215, 0.8665, 0.7633], ["C", "2i", 0.3031, 0.5838, 0.8865], ["C", "2i", 0.4119, 0.3174, 0.2746], ["C", "2i", 0.4314, 0.8372, 0.6987], ["C", "2i", 0.4828, 0.444, 0.1789], ["H", "2i", -0.0263, 0.3975, 0.8637], ["H", "2i", 0.0719, 0.7205, 0.2448], ["H", "2i", 0.0993, 0.9872, 0.7379], ["H", "2i", 0.1673, -0.0133, 0.0676], ["H", "2i", 0.2038, 0.3014, 0.7639], ["H", "2i", 0.2407, 0.056, 0.1954], ["H", "2i", 0.2501, 0.4843, 0.9591], ["H", "2i", 0.3366, 0.4655, 0.5912], ["H", "2i", 0.3757, 0.1153, 0.0426], ["H", "2i", 0.3716, 0.5671, 0.1556], ["H", "2i", 0.4785, 0.9392, 0.6262], ["O", "2i", 0.0586, 0.2499, 0.0753], ["N", "2i", 0.1847, 0.5534, 0.5901], ["S", "2i", 0.1132, 0.1893, 0.4704], ["S", "2i", 0.361, 0.7585, 0.3923]], "relaxed_in": "r²SCAN+rVV10", "starting_structure": "a measured one from the Crystallography Open Database"}, "values": {"electron_mass_mₑ": 3.8, "electron_masses_by_direction_mₑ": {"at 8° from the normal to the bc plane": 1.7, "at 2° from b": 5.3, "normal to the ab plane": "over 50"}, "electron_density_of_states_mass_mₑ": 4.6, "effective_density_of_conduction_states_at_300_K_per_cm3": 2.5e+20, "conduction_bottom_at": "zone-boundary point k = (0.5, 0, 0)", "distance_to_the_next_conduction_band_eV": 0.13, "hole_mass_mₑ": 8.1, "hole_masses_by_direction_mₑ": {"at 3° from [1−10]": 4.7, "at 14° from [110]": 7.5, "at 3° from the normal to the ab plane": 40}, "hole_density_of_states_mass_mₑ": 6.4, "effective_density_of_valence_states_at_300_K_per_cm3": 4.1e+20, "valence_top_at": "zone-boundary point k = (0.5, 0, 0)", "distance_to_the_next_valence_band_eV": 0.19}, "ground_state": {"method": "r²SCAN+rVV10", "program": "dft", "energy_above_hull_meV_per_atom": 180, "magnetic_order": "none"}, "notes_on_the_results": {"notes": ["Electrons, whose edge lies at the zone-boundary point k = (0.5, 0, 0): 1.71 mₑ at 8° from the normal to the bc plane, 5.35 at 2° from b and 130 normal to the ab plane, with a harmonic mean of 3.84. Their density-of-states mass, with all bands and valleys, is 4.63 mₑ. At the edge's own wavevector, the next band lies 0.33 eV higher. Among the states within 0.1 eV of the edge, that vertical distance falls to about 0.13 eV.", "The remaining notes are on the crystal's structure and ground state.", "Its volume ends 7% smaller than in the measured structure from which it began. The calculation leaves out thermal and zero-point expansion."], "on_the_method": {"known_error": "We have no test on crystals of molecules or on bands as narrow as its electrons' and holes', whose masses depend strongly on the functional, and whose real carriers often hop as small polarons."}}, "run_times": {"this_property": ["r²SCAN+rVV10 single point with band energies, 5 runs (52 atoms, 18 k-points): from 8 s (bands at 32 k-points) to 40 s (bands at 320 k-points) on 16 vCPUs (AMD EPYC), summing to 2.0 min.", "BoltzTraP2, band interpolation and Boltzmann transport (52 atoms, 4 bands, 338 irreducible k-points): 3 s on 4 vCPUs (AMD EPYC).", "Together these used 33 vCPU-minutes."]}}